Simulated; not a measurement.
{"formula": "KTlMg2F6", "space_group": "P4/mmm", "property": "spin–orbit splittings at the band edges", "method": {"name": "r²SCAN with spin–orbit coupling", "program": "dft", "known_error": "In our tests on 11 semiconductors with no atom heavier than tellurium, r²SCAN's split-off energies were typically 5% under the measured ones (in Carrier and Wei, arXiv:cond-mat/0403409), while its gaps are usually too narrow, and its spin splittings have had only one test against measurement (Sakano et al., arXiv:1205.3005)."}, "notes": ["The bands, and so the gap, were made self-consistent with spin–orbit coupling, with no atom moved.", "The crystal has an inversion, which with time reversal keeps every level twofold, so no band's spins are split.", "The remaining notes are on the crystal's structure and ground state.", "Without spin–orbit coupling, the gap in r²SCAN of a halide of Tl or Pb is typically about 10% too narrow.", "With spin–orbit coupling a gap in r²SCAN is usually too narrow, so it needn't be nearer the real one than the gap without."], "values": {"r²SCAN_gap_without_the_coupling_eV": 5.19, "r²SCAN_gap_with_the_coupling_eV": 4.86, "valence_top_at": "R", "conduction_bottom_at": "X", "valence_spin_splitting_meV": 0, "valence_spin_splitting_coefficient_α_eV_Å": 0, "conduction_spin_splitting_meV": 0, "conduction_spin_splitting_coefficient_α_eV_Å": 0}, "structure": {"cell": {"a": 4.03, "c": 8.068}, "sites": [["K", "1a", 0, 0, 0], ["Tl", "1b", 0, 0, 0.5], ["Mg", "2h", 0.5, 0.5, 0.2462], ["F", "1c", 0.5, 0.5, 0], ["F", "1d", 0.5, 0.5, 0.5], ["F", "4i", 0, 0.5, 0.2416]], "relaxed_in": "r²SCAN", "starting_structure": "a calculated one, made by putting other elements into a structure from the Materials Project or the Crystallography Open Database and relaxing it with the learned potential PET-OMat"}, "ground_state": {"method": "r²SCAN", "program": "dft", "energy_above_hull_meV_per_atom": 0, "magnetic_order": "none"}, "notes_on_the_results": {"notes": ["Without the coupling, neither edge is a threefold level that lies clear of the other bands, so no split-off energy is given."]}, "run_times": {"this_property": ["r²SCAN+SOC single point with band energies (10 atoms, 64 k-points, with a search for the band edges over many further k-points): 4 s on 16 vCPUs (AMD EPYC)."]}}